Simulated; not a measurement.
{"formula": "K3NpPu3Se8", "space_group": "R-3m", "property": "effective masses", "method": {"name": "r²SCAN+rVV10 without spin–orbit coupling or phonons, as the bare bands' conductivity masses, averaged over each edge's carriers at 300 K", "program": "The DFT code and BoltzTraP2 26.3.1", "known_error": "We have no test on magnets or on bands as narrow as its electrons', whose masses depend strongly on the functional, and whose real carriers often hop as small polarons."}, "notes": ["A carrier's mass is the harmonic mean over directions.", "The distance to the next band is the least at one k-point, among the states within 0.1 eV of the edge.", "A density-of-states mass is that of one band with both spins which would hold as many carriers.", "The moments are held in their order, which a real crystal may have lost at 300 K. Another order, even of nearly the same energy, can halve or double a heavy mass.", "Values are capped at 50 mₑ. A heavier mass is only rough, and the interpolation's noise can make it far too light.", "In reality an actinide's 5f bands are much changed by spin–orbit coupling and by correlation, which are left out, so the figures for any edge that is made of them are only a rough guide.", "Coordinates of k are in the reciprocal axes of the conventional cell.", "The remaining notes are on the crystal's structure and ground state.", "A partly filled 5f shell has several states in r²SCAN, and a calculation can end in one that is up to 0.1 eV per atom above the lowest, with another gap and another ranking of the magnetic orders.", "The ground state's moments on neptunium and plutonium are the spins alone, without the orbital moments that spin–orbit coupling brings. The real moments on neptunium and plutonium, and their order, may be quite different, or they may vanish.", "r²SCAN puts the filled 5f levels of neptunium and plutonium too high and the empty ones too low, so the real gap may be much wider than r²SCAN's.", "r²SCAN+rVV10 can choose the wrong magnetic order, or give one to a crystal that really has none."], "caution": "Some of these results are doubtful; see the notes after them.", "values": {"electron_mass_mₑ": 3.9, "electron_masses_by_direction_mₑ": {"in the ab plane": 2.6, "along c": "over 50"}, "electron_density_of_states_mass_mₑ": 6.8, "effective_density_of_conduction_states_at_300_K_per_cm3": 4.5e+20, "conduction_bottom_at": "zone-boundary point k = (0.5, 0, 0.5)", "distance_to_the_next_conduction_band_of_its_spin_eV": 0.0, "distance_to_the_conduction_bottom_of_the_other_spin_eV": 0.96, "hole_mass_mₑ": 1.8, "hole_masses_by_direction_mₑ": {"in the ab plane": 1.2, "along c": "over 50"}, "hole_density_of_states_mass_mₑ": 1.5, "effective_density_of_valence_states_at_300_K_per_cm3": 4.5e+19, "valence_top_at": "Γ", "distance_to_the_next_valence_band_of_its_spin_eV": 0.02, "distance_to_the_valence_top_of_the_other_spin_eV": 1.33}, "structure": {"cell": {"a": 8.518, "c": 22.738}, "sites": [["K", "9d", 0.5, 0, 0.5], ["Np", "3a", 0, 0, 0], ["Pu", "9e", 0.5, 0, 0], ["Se", "6c", 0, 0, 0.2635], ["Se", "18h", 0.1618, 0.8382, 0.0679]], "relaxed_in": "r²SCAN+rVV10", "starting_structure": "a calculated one from the Alexandria database"}, "ground_state": {"method": "r²SCAN+rVV10", "program": "dft", "energy_above_hull_meV_per_atom": 11, "magnetic_order": "ferromagnetic", "kind_of_order_is_decided_in_this_method": false}, "notes_on_the_results": {"notes": ["Electrons, whose edge lies at the zone-boundary point k = (0.5, 0, 0.5): 2.58 mₑ in the ab plane and over 330 along c, with a harmonic mean of 3.85. Their density-of-states mass, that of one band with both spins which would hold as many carriers as all their valleys do, is 6.81 mₑ. At the edge's own wavevector, the next band of its spin lies 0.29 eV higher. Among the states within 0.1 eV of the edge, that vertical distance falls to zero. The other spin's edge lies about 0.96 eV higher.", "Holes, whose edge lies at Γ: 1.19 mₑ in the ab plane and 80 along c, with a harmonic mean of 1.77. Their density-of-states mass, that of one band with both spins which would hold as many carriers as all their valleys do, is 1.49 mₑ. At the edge's own wavevector, the next band of its spin lies 0.09 eV lower. Among the states within 0.1 eV of the edge, that vertical distance falls to about 0.02 eV. The other spin's edge lies about 1.33 eV lower.", "HSE06 puts the conduction bottom at zone-boundary point k = (0, 0.5, 1), so the electrons' masses may differ from these.", "The gap of these bands, 0.42 eV, is well under HSE06's, 1.77, so their edges may be other states than the real ones, or have other shapes.", "The remaining notes are on the crystal's structure and ground state.", "The magnetic order is undecided, since an order that lay near or below parallel spins in rougher runs has no final run on this structure.", "Relaxing the crystal in its magnetic order failed or led to another order, so its structure is not its own minimum."]}, "run_times": {"this_property": ["r²SCAN+rVV10 single point with band energies, 7 runs (15 atoms, 84 k-points, spin-polarised): from 7.5 min (bands at 1 k-point) to 23 min (bands at 320 k-points) on 16 vCPUs (Intel Xeon), summing to 1.7 h.", "BoltzTraP2, band interpolation and Boltzmann transport (15 atoms, 16 bands, 585 irreducible k-points): 22 s on 4 vCPUs (AMD EPYC).", "Together these used 28 vCPU-hours."]}}